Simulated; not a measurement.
{"material": "amorphous Al₆₂Lu₃₈ oxide", "nominal_atomic_percent": {"Al": 24.8, "Lu": 15.2, "O": 60.0}, "how_its_cells_were_made": "The learned potential PET-MAD-S 1.6 cooled 6 melts of about 100 atoms (starting temperature 3500 to 4200 K) at 77 to 93 K/ps, with its pressure corrected to DFT's, to 45% of their starting temperature, and then to 300 K in a few ps. VASP, in r²SCAN+rVV10 without spin, then relaxed each glass's atoms and volume at 0 K. Springs kept the hot anions from pairing. So fast a quench leaves more disorder than a real glass has, and the composition may really crystallise or unmix.", "cell": "Number 2 of 6. One cell's values scatter about the glass's.", "atoms_in_the_cell": {"Al": 25, "Lu": 15, "O": 60}, "structure": {"method": "A learned potential's quench, last relaxed in r²SCAN+rVV10 by our DFT code.", "cubic_cell_side_angstrom": 10.807, "positions_angstrom": {"Al": [[7.33, 3.26, 5.23], [7.63, 5.91, 6.51], [4.54, 5.69, 0.21], [2.77, 5.5, 4.38], [7.39, 2.05, 7.86], [9.25, 9.43, 1.08], [4.37, 1.77, 9.15], [1.0, 0.01, 6.26], [6.94, 9.65, 7.28], [3.77, 9.72, 7.69], [3.8, 10.62, 0.09], [1.1, 8.21, 0.57], [5.35, 7.4, 4.99], [7.15, 5.4, 9.38], [7.29, 2.57, 10.46], [8.17, 8.54, 9.59], [8.11, 7.37, 3.2], [10.28, 2.67, 7.23], [5.47, 7.28, 8.24], [0.42, 2.77, 10.36], [5.49, 10.35, 4.88], [9.34, 8.43, 6.13], [2.83, 0.59, 3.94], [2.56, 7.05, 9.05], [3.35, 2.86, 1.26]], "Lu": [[0.77, 8.32, 3.78], [9.09, 5.42, 0.71], [3.87, 8.44, 2.28], [10.14, 5.44, 4.88], [4.43, 2.69, 5.72], [10.51, 7.18, 8.87], [1.23, 3.04, 4.04], [5.86, 5.27, 2.89], [0.86, 0.29, 1.67], [6.93, 10.7, 1.82], [9.61, 0.15, 9.17], [1.97, 4.15, 7.51], [8.62, 0.53, 5.34], [1.41, 5.25, 1.41], [9.18, 2.38, 2.27]], "O": [[2.96, 5.99, 10.38], [3.57, 2.69, 7.89], [1.45, 8.22, 9.62], [8.34, 6.71, 9.77], [6.32, 2.31, 6.45], [7.38, 4.81, 7.82], [0.05, 9.03, 1.84], [4.23, 6.36, 4.17], [2.27, 9.89, 6.92], [6.66, 8.51, 8.6], [1.49, 6.14, 8.0], [9.3, 8.91, 8.02], [4.78, 8.89, 4.27], [8.29, 2.27, 4.14], [10.64, 4.47, 3.04], [4.6, 4.15, 1.11], [2.42, 9.7, 0.7], [4.98, 10.03, 1.25], [8.56, 2.06, 9.31], [0.34, 3.3, 8.66], [3.86, 1.61, 0.06], [2.22, 9.87, 3.42], [8.02, 8.66, 2.05], [4.1, 10.74, 9.1], [0.3, 3.73, 6.03], [5.52, 6.06, 9.51], [9.26, 6.71, 6.74], [3.88, 7.97, 8.24], [7.78, 9.15, 5.83], [10.57, 9.67, 5.48], [6.73, 6.97, 4.12], [7.22, 1.93, 1.25], [2.6, 4.42, 2.99], [5.97, 6.83, 6.6], [5.01, 6.8, 1.47], [0.35, 1.02, 10.48], [10.03, 3.56, 0.57], [2.91, 4.23, 5.6], [0.07, 6.51, 0.26], [9.9, 8.82, 10.36], [1.97, 7.34, 1.98], [7.39, 4.32, 10.68], [2.71, 1.72, 2.56], [9.54, 7.53, 4.26], [6.93, 10.8, 4.03], [1.88, 3.39, 0.39], [7.85, 10.01, 10.55], [4.38, 0.85, 4.64], [6.08, 2.2, 9.19], [8.66, 2.57, 6.64], [0.09, 1.55, 3.18], [9.29, 0.28, 1.69], [8.08, 4.87, 5.21], [1.82, 1.25, 5.25], [5.76, 3.75, 4.39], [7.78, 0.32, 7.55], [8.0, 5.78, 2.38], [1.33, 6.45, 4.69], [5.28, 9.94, 6.68], [10.64, 0.92, 7.25]]}}, "density": {"method": "The volume that VASP's r²SCAN+rVV10 gave after the learned potential's quench.", "known_error": "It was 4% from the measured density (root mean square) in 45 oxide glasses and dense films.", "g_per_cm3": 5.6}, "thermal_conductivity": {"method": "Calculated by the harmonic theory of Allen and Feldman, in r²SCAN+rVV10 without spin, by our plane-wave PAW DFT code. That relaxed the cell's atoms again at its volume, to 0.003 eV/Å, and found its force constants by perturbation theory, at 500 eV and Γ. They were interpolated to 4×4×4 wavevectors, with the long-ranged forces of the Born charges. A mode's diffusivity sums its couplings to the others by the heat flux, and we gave that sum's delta function a Gaussian's standard deviation of 1.3 meV, which is four spacings of the lower half of the modes. The modes have Bose–Einstein statistics, and the structure is frozen at every temperature. Anharmonicity, the long free paths of sound waves, any electrons' heat and a film's interfaces are left out.", "known_error": "It usually reads low, and it failed its check on films. For about 55 bulk oxide glasses at room temperature, it gave a median 0.8 of the measured value, and 0.65 to 1.1 for eight in ten. About a quarter of those were measured as diffusivities, which we multiplied by our own heat capacities. For 19 oxide and nitride films the median was 0.8 too, but that range was 0.5 to 1.6, and it predicted the changes between one laboratory's films no better than assuming none. In–Zn and In–Ga–Zn oxides read 0.45 to 0.75, and no oxide of Hf or Zr could be checked. Other temperatures are nearly unchecked, and the cold values can be much lower still, as Si₃N₄'s was at 100 K.", "cautions": ["Some of these results are doubtful; see the notes after them."], "at_300_k_w_per_m_k": 0.852, "along_x_y_and_z_at_300_k_w_per_m_k": [0.868, 0.858, 0.83], "by_temperature_w_per_m_k": {"100 K": 0.383, "150 K": 0.556, "200 K": 0.686, "250 K": 0.782, "300 K": 0.852, "400 K": 0.942, "500 K": 0.993, "600 K": 1.02}, "notes_on_the_results": {"cautions": ["In this cell, some interpolated modes away from Γ are imaginary, and are left out."]}}, "dielectric_response": {"method": "Perturbation theory in r²SCAN+rVV10 by our DFT code, on a shifted 2×2×2 mesh, with the ions' part from the harmonic modes at Γ. One soft mode can dominate that part in a cell.", "known_error": "These weren't themselves checked against measurements. In 356 oxide cells both constants were a median 2% above those of a method in VASP, whose static constant erred by about 25% against measured oxides. That one was 1.6 to 1.8 times too high for five of nine films with much La or Zr, and only 0.4 to 0.6 of the four highest measured constants, those of Nb₂O₅, SrTa₂O₆, LaLuO₃ and a bismuth borate.", "electronic_dielectric_constant": 3.14, "static_dielectric_constant": 11.6, "mean_born_charges_e": {"Al": 2.71, "Lu": 3.45, "O": -1.99}}, "run_times": ["r²SCAN+rVV10 relaxation, perturbation theory with a field and Allen–Feldman sums in our DFT code (100 atoms): 610 s on 16 vCPUs (AMD EPYC)."]}